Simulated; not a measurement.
{"film": "amorphous In–Ga–Zn oxide (In:Ga:Zn = 3:1:2)", "defect": "one added H", "method": "Plane-wave PAW DFT in VASP 6.6.1, with the potentials In_d, Ga_d_GW, Zn, O and H, at 450 eV, in a periodic amorphous cell of about 72 metal atoms, made self-consistent at the one k-point (¼, ¼, ¼). Each run begins with a rough one in PBEsol, which in a charged cell gives a BRMIX warning, as it starts from neutral atoms. Every run is a single point at a structure that r²SCAN relaxed in our DFT code, in a cell that a learned potential had quenched. A defect's structure is a minimum from a search about one site. It needn't be the lowest there, nor its charge the stable one. The cell has one defect for about 100 O, and a uniform background cancels any charge. Its O are matched to the perfect film's by the least movement, which also names any vacant site, and a distance from the defect is from the nearest of that site and its H. r²SCAN and LAK are meta-GGAs, and HSE06 is a screened hybrid. A shift is a core electron's binding energy, as XPS sees it, less its element's mean in the perfect cell. An initial-state shift has no hole, and is that of the depth of r²SCAN's 1s level, for the metals too. A shift with the hole comes from the cost in total energy of taking an electron from one atom's O 1s, In 3d, Ga 2p or Zn 2p shell and out of the cell, while the valence electrons relax, without spin, and the atoms and the other core electrons are held. That cost less the 1s level's depth is set against its mean over eight O, or two atoms of that metal, drawn at random from the perfect cell, and the difference is added to the initial-state shift. A defect's cell is aligned with the perfect one on the levels of the half of the atoms that lie furthest from the defect. The atoms described are any hydroxyl's O, the nearest metal to any H on metal and, where electrons are trapped, the nearby metal or pair of metals whose spheres gain most s electrons in r²SCAN. Beside an H, those must also match the metals that hold the electrons in our DFT code. If that leaves no O or no metal, the most changed one is added, which is that within 4 Å whose 1s level the defect moves most, up or down. In, Ga and Zn count as bonded to O within 2.65, 2.35 and 2.5 Å, and to H within 2.45, 2.2 and 2.25, and H to O within 1.3.", "film's_making": "The film is modelled by 7 cubic, periodic and stoichiometric cells of 168 atoms, with no surface and no hydrogen of their own. A learned potential cooled each from a melt, at 10 K/ps from 1,900 to 700 K, at no pressure. 1 more of this film's cells was dropped for beginning to crystallise. r²SCAN relaxed the cells to zero pressure, though a cube keeps a shear stress of about 1 GPa, and aged them: it put a vacancy (neutral, and +2) or a proton at each O, or a hydride beside each metal atom, relaxed, undid that and relaxed again, and kept any form that was over 0.04 eV lower with no O–O or metal–metal bond. A wider search can still find lower ones. A sputtered or ALD film isn't made so, and its structure may differ.", "known_errors": "An initial-state shift can have the wrong sign beside a defect: in our first 450 or so defects, r²SCAN's hole added 0.4 to 1.0 eV at a hydroxyl, and took 0.3 to 1.0 eV from a metal with trapped electrons, 0.2 ± 0.1 from a hydride's metal and 0.1 ± 0.2 from an O beside a vacancy. Beside a charged defect that was alone, with no free carriers, the shifts would be roughly 0.2 eV higher for each positive charge and lower for each negative one, which can be 100% of them, and that isn't added. The few drawn atoms leave the zero of the shifts with a hole unsure by about 0.04 eV, or 8% of a shift of 0.5 eV. In five defects' cells, a cutoff of 600 eV or four k-points moved r²SCAN's shifts by at most 0.01 eV, or 2% of their mean size. Between gases, such shifts were within about 5% of those of PySCF with all electrons, though each metal had only two or three gases. No larger cell was tried, and no second code has repeated a film.", "lab_check": "Against hydroxyls' measured O 1s shifts in eight crystalline hydroxides and oxyhydroxides, r²SCAN's were 14% (0.16 eV) off on average, mostly too small, which passes our bar of 25%. LAK's and HSE06's were 12% off. In amorphous InGaZnO₄, ZnGa₂O₄ and ZnAl₂O₄, seven separations of O 1s from a metal's line, less the same in that metal's own oxide, were 92% (0.23 eV) off in r²SCAN, which misses that bar, though the sources themselves scatter by 0.1 to 0.3 eV. The shifts of metal–metal bonds in GaSe and InSe had the right sign and were 33% too small, but are too few for a test. No shift at a vacancy or a hydride was checked.", "series": "XPS shifts: added H atoms in amorphous In–Ga–Zn oxide (In:Ga:Zn = 3:1:2)", "cell": {"name": "cell 4, site 73", "atoms_with_no_defect": "In36 Ga12 Zn24 O96", "side_Å": 12.93, "film's_density_g/cm³": 6.19}, "charge": "−1", "hydrogen_is": "a hydroxyl", "atoms_within_4_Å_of_the_defect_or_described_below,_by_their_numbers_in_this_cell,_xyz_in_Å": "H 168: 0.00 0.00 0.00; O 88: -0.61 0.73 -0.24; O 142: -0.04 -1.87 -0.22; Zn 67: -1.86 -1.14 -0.28; In 6: 0.96 2.20 -0.51; O 77: 2.07 0.95 0.97; In 3: -1.75 1.49 1.44; O 157: -2.76 -0.45 1.34; O 73: -0.65 0.60 3.02; Ga 46: 0.57 -2.64 -1.82; Ga 37: 0.55 -2.99 1.16; O 148: 1.73 1.23 -2.49; In 24: 1.43 0.22 3.05; Zn 49: -1.63 -1.21 2.79; O 154: -0.24 3.23 1.29; O 119: -2.77 -0.85 -1.95; O 162: -0.06 -2.26 2.74; In 18: 3.19 -1.08 1.27; O 79: 2.18 -1.85 -2.23; O 166: -0.12 3.29 -1.99; O 144: 2.31 -3.10 0.72; Zn 58: -1.67 -0.45 -3.58", "about_this_form": ["This form is a minimum in r²SCAN, but not in HSE06. Relaxing it in HSE06 in our DFT code led to another structure, with a move of 0.8 Å and a formation energy about 0.2 eV lower. All values here, HSE06's included, are at r²SCAN's structure.", "In r²SCAN this form's highest filled level lies over the conduction edge or within 0.3 eV of it, so in a larger cell the band may take its electrons.", "The perfect film here is a lower form of the cell, to which the search for this defect led, though the drawn atoms are the first form's.", "Its H is bonded as at charge +1, and metals nearby trap the two further electrons. Except in Ga-rich films with no In, such forms nearly always lie over their site's form at +1 in HSE06, even with the Fermi level at the conduction edge.", "The film doesn't go back once this defect is undone, so its changes include a lasting rearrangement."], "atoms": [{"line": "O 1s of atom 88", "is": "a hydroxyl's O", "neighbours_(and_how_many_O_each_metal_has)": "In at 2.16 Å (6 O), In at 2.17 Å (6 O), Zn at 2.25 Å (5 O); H at 0.981 Å", "from_the_defect_Å": 0.98, "in_the_perfect_film": "Zn at 1.90 Å (4 O), In at 2.03 Å (6 O), In at 2.07 Å (6 O)", "moved_from_there_Å": 0.22, "initial-state_shift_in_r²SCAN_eV": 0.98, "of_which_the_change_from_the_perfect_film_eV": 1.65, "shift_with_the_hole_eV": {"r²SCAN": 1.65, "LAK": 1.77, "HSE06": 1.67}}, {"line": "In 3d of atom 24", "is": "a metal with a share of the trapped electrons", "neighbours": "O at 2.11, 2.17 and 2.30 Å; nearest metal In at 2.82 Å", "from_the_defect_Å": 3.38, "in_the_perfect_film": "O at 2.06, 2.10, 2.13, 2.13 and 2.35 Å; nearest metal In at 3.17 Å", "moved_from_there_Å": 0.79, "s_electrons_gained_in_r²SCAN": 0.2, "initial-state_shift_in_r²SCAN_eV": 0.72, "of_which_the_change_from_the_perfect_film_eV": 0.64, "shift_with_the_hole_eV": {"r²SCAN": 0.01, "LAK": 0.0, "HSE06": -0.03}}, {"line": "In 3d of atom 18", "is": "a metal with a share of the trapped electrons", "neighbours": "O at 2.05, 2.08, 2.27, 2.33 and 2.59 Å; nearest metal In at 2.82 Å", "from_the_defect_Å": 3.59, "in_the_perfect_film": "O at 2.08, 2.08, 2.13, 2.26, 2.28 and 2.38 Å; nearest metal Zn at 3.12 Å", "moved_from_there_Å": 0.18, "s_electrons_gained_in_r²SCAN": 0.07, "initial-state_shift_in_r²SCAN_eV": 0.32, "of_which_the_change_from_the_perfect_film_eV": 0.69, "shift_with_the_hole_eV": {"r²SCAN": -0.16, "LAK": -0.2, "HSE06": -0.22}}], "other_atoms_within_4_Å": {"columns": "the atom (and its neighbours), its distance from the defect in Å, its initial-state shift in r²SCAN, and the change in that from the perfect film, in eV", "rows": ["O 142 (Ga2Zn, was InGa2) 1.88 0.32 -0.06", "Zn 67 (5 O, was 4 O) 2.20 0.05 0.36", "In 6 (6 O) 2.45 0.14 0.43", "O 77 (In3Zn) 2.47 -0.07 0.08", "In 3 (6 O) 2.71 0.34 0.57", "O 157 (InZn4, was InZn3) 3.11 0.27 0.53", "O 73 (In2GaZn) 3.15 0.40 0.22", "Ga 46 (4 O) 3.25 0.23 0.29", "Ga 37 (4 O) 3.25 0.21 0.11", "O 148 (In2Zn2) 3.27 0.17 0.03", "Zn 49 (4 O) 3.45 0.47 0.67", "O 154 (In3Ga) 3.48 0.55 0.30", "O 119 (GaZn3) 3.49 0.17 0.00", "O 162 (InGaZn) 3.55 0.53 0.62", "O 79 (Ga2Zn) 3.63 0.21 0.19", "O 166 (InZn2) 3.84 -0.18 0.28", "O 144 (InGaZn, was In3) 3.93 -0.09 0.76", "Zn 58 (4 O) 3.97 -0.15 -0.38"]}, "initial-state_shifts_in_r²SCAN_of_the_cell's_95_O_other_than_a_hydroxyl's": {"mean_change_from_the_perfect_film_of_the_11_within_4_Å_eV": 0.27, "greatest_eV": {"here": 0.67, "at_the_same_sites_in_the_perfect_film": 0.69}, "number_over_+0.8_eV": {"here": 0, "at_the_same_sites_in_the_perfect_film": 0}}, "rough_addition_to_the_shifts_beside_the_defect_if_it_were_alone,_with_no_background_or_free_carriers,_as_a_point_charge_in_the_film's_calculated_static_permittivity_eV": -0.19, "mean_seconds_for_one_hole_on_16_vCPUs,_with_the_last_two_starting_from_r²SCAN's_orbitals": {"the start in PBEsol": 208, "r²SCAN": 359, "LAK": 465, "HSE06": 2284}, "run_times": ["r²SCAN ground state, with core levels and field gradients, in VASP, 2 runs (168 to 169 atoms): 706 to 818 s each on 16 vCPUs (AMD EPYC, Intel Xeon).", "single points with a core hole in r²SCAN, then LAK, then HSE06, in VASP, 3 runs (169 atoms): 2,843 to 3,744 s each on 16 vCPUs (AMD EPYC, Intel Xeon).", "LAK ground state, with core levels and field gradients, in VASP (169 atoms): 673 s on 16 vCPUs (Intel Xeon).", "HSE06 ground state, with core levels and field gradients, in VASP (169 atoms): 2,588 s on 16 vCPUs (Intel Xeon)."]}